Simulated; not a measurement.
{"formula": "Cs4Bi2S5", "space_group": "Cm", "property": "Bader charges", "method": {"name": "r²SCAN+rVV10, with Bader's analysis of the density", "program": "our DFT code", "known_error": "In our tests on over 100 crystals, our DFT code's and VASP's mean charges of an element differed by 0.01 e in the median, and by about 0.3 e at most, in perchlorates, where our DFT code's match a calculation with all the electrons."}, "notes": ["Sites are numbered by element in the order of the structure's list, and are given only where an element's atoms differ by 0.05 e or more.", "A Bader charge is not an oxidation state: in a salt it's usually smaller, and in an alloy it also counts how the atoms share the space.", "Our own script averages the atoms' charges, and gives any maximum of the density on a bond between two like atoms of a non-metal or metalloid to those atoms.", "The values leave out spin–orbit coupling.", "The remaining notes are on the crystal's structure and ground state.", "Without spin–orbit coupling, the gap in r²SCAN+rVV10 of a compound of Pb, Bi or Po can be far wider than the real one, as it is in PbTe and Bi₂Te₃.", "With spin–orbit coupling a gap in r²SCAN+rVV10 is usually too narrow, so it needn't be nearer the real one than the gap without."], "structure": {"cell": {"a": 11.057, "b": 8.216, "c": 9.743, "beta": 106.33}, "sites": [["Cs", "2a", 0, 0, 0], ["Cs", "2a", 0.0858, 0, 0.574], ["Cs", "2a", 0.3336, 0, 0.3595], ["Cs", "2a", 0.6579, 0, 0.6364], ["Bi", "2a", 0.4263, 0, 0.8842], ["Bi", "2a", 0.7041, 0, 0.2598], ["S", "2a", 0.6714, 0, 0.9864], ["S", "4b", 0.0691, 0.2667, 0.2886], ["S", "4b", 0.4011, 0.225, 0.7064]], "relaxed_in": "r²SCAN+rVV10", "starting_structure": "a calculated one from the Alexandria database"}, "values": {"mean_charges_e": {"Cs": 0.8, "Bi": 1.05, "S": -1.06}, "charges_of_unlike_sites_e": {"S1": -0.93, "S2": -1.09, "S3": -1.1}, "mean_basin_volumes_Å3": {"Cs": 38.3, "Bi": 34.4, "S": 38.0}}, "ground_state": {"method": "r²SCAN+rVV10", "program": "our DFT code", "energy_above_hull_meV_per_atom": 58, "magnetic_order": "none"}, "notes_on_the_results": {"notes": ["The basins leave out 3% of the cell, where the density is under 0.001 electrons per bohr³."]}, "run_times": {"this_property": ["Our DFT code, r²SCAN+rVV10 single point with Bader charges (11 atoms, 96 k-points): 10 s on 16 vCPUs (AMD EPYC)."]}}